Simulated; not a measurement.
{"what": "The passage of one Y atom through graphene with a six-atom hole (one ring) whose 6 rim atoms each carry one H.", "series": ["Metals through graphene with a six-atom hole (one ring) whose 6 rim atoms each carry one H (the metal changes)", "Y through openings in graphene (the opening changes)", "Y through sheets with a six-atom hole (one ring) whose 6 rim atoms each carry one H (the sheet changes)"], "method": "Plane-wave PAW DFT in our DFT code, with a smooth cutoff about 510 eV, Gaussian smearing of 0.05 eV, a dipole correction and a search for lower electronic states at each minimum and top. Structures, and every value that names no other method, are from r²SCAN+rVV10 on a shifted 2×2 k-mesh, at its own lattice constant. The values of HSE06+rVV10, rev-vdW-DF2, RPBE are single points at those structures, and not their own minima or saddles. HSE06's rVV10 has our DFT code's own fitted damping. RPBE has no dispersion. Each value under energies includes the change that r²SCAN+rVV10 gave on a shifted 4×4 k-mesh. The periodic cell is neutral, with one guest, and the sheet free-standing, with no substrate, metal film or field. Energies are static, with no zero-point or thermal terms, and with collinear spin and no spin–orbit coupling.", "search": "The learned potential PET-MAD-S 1.6 proposed the structures: it dropped the atom on up to ten spots of each face (or of one, where they're alike) and put it at 16 random places in the sheet, all within 3.4 Å of the defect's middle, and relaxed 11 ways through, of which 3 had their minima relaxed in DFT. The minima and tops given here were then relaxed in r²SCAN+rVV10, with every atom free and the cell fixed, the tops by a climbing elastic band. The atom was also dropped into the widest channel in r²SCAN+rVV10 itself. The path is the lowest over all those hops, which may be joined through copies by symmetry. Hops that looked far lower than the highest weren't climbed. No path was tried on which the atom stays behind in place of one of the sheet's, so a lower route may exist. The landings and the path were chosen on the coarser k-mesh. In choosing the deepest minimum, one more within 0.15 eV of the lowest was also compared on the finer one.", "lab_check": "The barriers are unchecked, as we found no measured one for a metal's passage through a known opening. Against related measurements, mostly on supported sheets or bulk crystals, r²SCAN+rVV10 missed two of our marks. Taking a top under the free atom's energy plus 0.3 eV as passable, it gave 4 of 5 reported outcomes (3 of them inferred with DFT's help), but not the only one that was blocked, Au at bilayer silica. For K on graphene it gave a binding 46% (0.46 eV) stronger, and a height just over 7% lower, than those on graphite, against marks of 25% and 7%. It met our marks on 6 bond lengths in graphene's holes (1.2% off on average; 4 are EXAFS fits of N-doped carbon powders) and on adatoms' sites and magnetism (5 of 6 right, but not Co's site).", "known_errors": "The search can miss a lower path or minimum. A second one, with other random starts and twice the effort, moved 5 of 58 random cases' barriers by over 0.1 eV: one down by 0.4 eV (53%), and four up by 8 to 14%. Another learned potential led DFT to a barrier over 0.1 eV lower in 2 of 27 (by 4 to 5%), and to such a deeper minimum in 1 of 28 (by 7% of its binding). Cells about twice as large moved 10 barriers by 0.05 eV on average (1.5% of their mean, but 45% of the smallest), and their binding energies by up to 7%, though the cases that depend most on the k-mesh weren't among them. In 4 cases VASP, on the same structures, differed by up to 0.02 eV in the barrier (at most 8%) and up to 0.13 eV in the binding energy (29% of that one).", "definitions": "A minimum counts if the guest has pulled none of the sheet's atoms from its place and lies within 4.2 Å of the defect's axis, or else only where no other was found. A landing is the lowest such one that an atom dropped from that side relaxed into, which can lie within the sheet, or at which the proposed paths stopped at over 0.5 Å from the middle on that side, if the way from there has the same top. A barrier is the path's top over that landing, so it leaves out the energy to get away again afterwards. The binding energy is the free atom's and the empty sheet's, less that of the deepest minimum that counts, which needn't lie on the path. A height is over the sheet's middle plane, as that lies about the atom. The solid metal is hcp Y.", "empty_sheet": {"cell": "C66H6", "unstrained_lattice_constant_A": 2.455, "faces_are_alike": true, "widest_straight_channel_radius_to_the_nuclei_A": 1.82, "buckling_A": 0.02, "cell_moment_muB": {"r²SCAN+rVV10": 0.0, "HSE06+rVV10": 0.0, "rev-vdW-DF2": 0.0, "RPBE": 0.0}, "work_function_of_the_upper_face_eV": 4.26, "about": "This is the lowest form that was found from starts near the plain cut. One whose atoms have hopped to other sites could be lower.", "largest_move_as_the_opening_relaxed_A": 0.13}, "free_atom_moment_muB": {"r²SCAN+rVV10": 1.0, "HSE06+rVV10": 1.0, "rev-vdW-DF2": 1.0, "RPBE": 1.0}, "energies": {"barrier_from_above_eV": {"r²SCAN+rVV10": 1.07, "HSE06+rVV10": 1.38, "rev-vdW-DF2": 1.14, "RPBE": 1.11}, "binding_energy_eV": {"r²SCAN+rVV10": 2.16, "HSE06+rVV10": 2.16, "rev-vdW-DF2": 2.15, "RPBE": 1.51}, "top_over_the_free_atom_eV": {"r²SCAN+rVV10": -1.1, "HSE06+rVV10": -0.78, "rev-vdW-DF2": -1.01, "RPBE": -0.39}, "deepest_minimum_over_the_solid_metal_eV": {"r²SCAN+rVV10": 2.17}, "top_over_the_solid_metal_eV": {"r²SCAN+rVV10": 3.24}, "deepest_minimum_over_an_adatom_on_the_perfect_sheet_eV": {"r²SCAN+rVV10": -0.41, "HSE06+rVV10": -0.46, "rev-vdW-DF2": -0.46, "RPBE": -0.56}, "top_over_an_adatom_on_the_perfect_sheet_eV": {"r²SCAN+rVV10": 0.65, "HSE06+rVV10": 0.92, "rev-vdW-DF2": 0.68, "RPBE": 0.56}}, "agreement": {"barrier_from_above": "The 4 functionals span 0.31 eV (29% of r²SCAN+rVV10's value), and agree on the sign.", "binding_energy": "The 4 functionals span 0.65 eV (30% of r²SCAN+rVV10's value), and agree on the sign.", "top_over_the_free_atom": "The 4 functionals span 0.71 eV (65% of r²SCAN+rVV10's value), and agree on the sign."}, "rates": {"about": "log₁₀ of the passages a second of an atom at the upper landing, by Arrhenius's law with an assumed, and not calculated, attempt frequency of 10¹³ per second. It leaves out getting away on the far side, and the atom's leaving by easier ways.", "at_100_C": {"r²SCAN+rVV10": -1.5, "HSE06+rVV10": -5.6, "rev-vdW-DF2": -2.4, "RPBE": -2.0, "spread_in_decades": 4.2}, "at_400_C": {"r²SCAN+rVV10": 5.0, "HSE06+rVV10": 2.7, "rev-vdW-DF2": 4.5, "RPBE": 4.7, "spread_in_decades": 2.3}}, "landing_from_above": {"height_A": 1.97, "nearest_neighbours_A": {"C": [2.45, 2.45, 2.47, 2.47]}, "guest_hirshfeld_moment_muB": 0.9, "guest_bader_charge_e": 1.16, "largest_move_of_a_sheet_atom_A": 0.76, "cell_moment_muB": {"r²SCAN+rVV10": 1.0, "HSE06+rVV10": 1.0, "rev-vdW-DF2": 1.0, "RPBE": 1.0}, "work_function_of_the_upper_face_eV": 3.6}, "top_of_the_path": {"height_A": -0.02, "nearest_neighbours_A": {"H": [2.18, 2.18, 2.28, 2.28, 2.4, 2.4], "C": [2.38, 2.39]}, "guest_hirshfeld_moment_muB": 0.56, "guest_bader_charge_e": 1.57, "largest_move_of_a_sheet_atom_A": 1.35, "cell_moment_muB": {"r²SCAN+rVV10": 1.0, "HSE06+rVV10": 1.0, "rev-vdW-DF2": 0.9, "RPBE": 0.98}, "work_function_of_the_upper_face_eV": 3.94, "energy_of_bending_the_sheet_alone_eV": 2.93}, "path": {"about": "From above to below, in r²SCAN+rVV10, without the finer mesh. Energies count from the landing from above, and the images' include the smearing's entropy.", "steps": [{"minimum_eV": 0.0, "height_A": 1.97, "nearest_neighbours_A": {"C": [2.45, 2.45, 2.47, 2.47]}}, {"hop": "climbed", "top_eV": 1.07, "images_height_A": [1.97, 1.69, 0.8, -0.02, -0.77, -1.17, -1.92, -1.2, -1.97], "images_eV": [0.05, 0.23, 0.82, 1.07, 0.81, 0.5, 0.06, 0.39, 0.0], "images_cell_moment_muB": [1.0, 1.0, 1.0, 1.0, 1.0, 1.0, 1.0, 1.0, 1.0], "its_dips_relaxed": [{"minimum_eV": 0.05, "height_A": -1.97, "nearest_neighbours_A": {"C": [2.45, 2.46, 2.46, 2.47]}}]}, {"minimum_eV": 0.0, "height_A": -1.97, "nearest_neighbours_A": {"C": [2.45, 2.45, 2.47, 2.47]}}], "crosses_this_far_from_the_axis_A": 0.5, "higher_paths_tops_eV": [1.1, 1.19]}, "structures": {"about": "Cartesian positions in Å, from r²SCAN+rVV10, of the guest and of 24 of the sheet's atoms about its way.", "cell": [[14.728, 0.0, 0.0], [-7.364, 12.755, 0.0], [0.0, 0.0, 14.0]], "empty": ["C -1.22 3.55 0.00", "C 0.00 2.89 -0.01", "C 2.47 -2.83 0.00", "C 2.51 -1.45 0.00", "C 2.51 1.45 -0.01", "C 3.69 0.72 0.00", "C 1.22 3.55 -0.01", "C 2.47 2.83 -0.01", "C 3.69 -0.72 0.00", "C -3.69 0.72 0.00", "C -2.47 -2.83 0.01", "C -1.22 -3.55 0.01", "C -3.69 -0.72 0.00", "C -2.51 -1.45 0.01", "C -2.50 1.45 0.00", "C -2.47 2.83 0.00", "C 0.00 -2.89 0.01", "C 1.22 -3.55 0.00", "H -1.57 -0.91 0.01", "H -1.57 0.91 0.00", "H 0.00 1.82 -0.01", "H 1.57 0.91 -0.01", "H 1.57 -0.91 0.00", "H 0.00 -1.82 0.01"], "landing_from_above": ["Y -1.29 -2.25 1.75", "C -1.22 3.55 0.14", "C 0.00 2.89 0.19", "C 2.47 -2.84 -0.05", "C 2.50 -1.45 0.00", "C 2.50 1.44 0.16", "C 3.68 0.72 0.11", "C 1.22 3.55 0.16", "C 2.47 2.83 0.15", "C 3.68 -0.72 0.06", "C -3.70 0.72 -0.01", "C -2.47 -2.86 -0.33", "C -1.24 -3.57 -0.34", "C -3.69 -0.71 -0.09", "C -2.46 -1.42 -0.23", "C -2.50 1.44 0.04", "C -2.47 2.82 0.10", "C 0.00 -2.84 -0.25", "C 1.24 -3.55 -0.12", "H -1.65 -0.89 -0.73", "H -1.58 0.89 0.04", "H 0.00 1.82 0.24", "H 1.57 0.90 0.20", "H 1.56 -0.92 -0.02", "H 0.04 -1.88 -0.75"], "top_of_the_path": ["Y -0.26 -0.43 -0.02", "C -1.21 3.56 0.34", "C 0.02 2.91 0.33", "C 2.47 -2.85 -0.39", "C 2.52 -1.46 -0.57", "C 2.52 1.48 -0.32", "C 3.69 0.73 -0.34", "C 1.23 3.56 0.09", "C 2.47 2.84 -0.09", "C 3.69 -0.71 -0.41", "C -3.71 0.71 0.39", "C -2.45 -2.85 0.08", "C -1.25 -3.55 -0.08", "C -3.68 -0.71 0.30", "C -2.41 -1.41 0.29", "C -2.52 1.45 0.57", "C -2.46 2.84 0.41", "C -0.02 -2.79 -0.30", "C 1.23 -3.54 -0.30", "H -1.83 -1.22 1.26", "H -1.69 0.97 1.09", "H 0.07 1.87 0.60", "H 1.58 0.99 -0.58", "H 1.68 -0.98 -1.08", "H -0.14 -2.21 -1.28"]}, "run_times": ["relaxation with r²SCAN+rVV10 in our DFT code (2 atoms): 4 s on 8 vCPUs (AMD EPYC).", "starting structures, relaxed by the learned potential PET-MAD-S 1.6 (72 atoms): 65 s on 4 vCPUs (AMD EPYC).", "r²SCAN+rVV10 relaxations in our DFT code, with searches for lower electronic states, 12 runs (72 to 73 atoms): 57 to 467 s each on 16 vCPUs (AMD EPYC, Intel Xeon).", "a search for resting places and paths, by the learned potential PET-MAD-S 1.6 (73 atoms): 956 s on 8 vCPUs (Intel Xeon).", "r²SCAN+rVV10 climbing elastic band in our DFT code, with a search for lower electronic states at its top, 3 runs (73 atoms): 2,303 to 4,250 s each on 16 vCPUs (AMD EPYC, Intel Xeon).", "single points in our DFT code, with searches for lower electronic states, by r²SCAN+rVV10, rev-vdW-DF2, RPBE, 5 runs (1 to 73 atoms): 99 to 697 s each on 16 vCPUs (AMD EPYC, Intel Xeon, Intel Xeon 6975P-C).", "HSE06+rVV10 single point in our DFT code, started from r²SCAN+rVV10's, with searches for lower electronic states, 4 runs (1 to 73 atoms): 21 to 29 s each on one H200.", "single points in our DFT code, with searches for lower electronic states, by r²SCAN+rVV10 (72 atoms): 117 s on 16 vCPUs (AMD EPYC).", "r²SCAN+rVV10 relaxation of the solid metal in our DFT code (2 atoms): 53 s on 8 vCPUs (AMD EPYC)."]}